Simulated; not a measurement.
{"formula": "Mg2NbPd8", "space_group": "C2/m", "property": "optical response and colour of a metal", "method": {"name": "r²SCAN", "program": "dft", "known_error": "In our tests on 21 metals, its reflectance near 633 nm missed the measured one by 4 percentage points in the median, but by 19 to 28 in copper, TiN and AuAl₂, and in an earlier test by 38 in VN."}, "notes": ["The spectrum is that of independent particles, without local fields or spin–orbit coupling. The free electrons' damping isn't calculated, but taken as 0.1 eV. The transitions between bands are smeared by 0.1 eV, and their lifetimes, which would smooth peaks and dips, are left out.", "A reflectance is a flat surface's at normal incidence, and the colour is that of its mirror reflection in daylight. They and ε are means over polarisations. The film is free-standing and has that mean ε, and the sunlight is AM1.5G. The sphere is far smaller than the wavelength, and a value for a range is a mean over photon energy.", "The lowest plasmon is taken as the first energy at which ε₁ rises through zero with an ε₂ under 2, or under 5 if that zero is sharp. The strongest peak of energy loss can lie far higher. Over 8 eV ε₁ often grazes zero, so the plasmon can be many eV wide, and another zero could have counted. Its energy hasn't been tested against measurement."], "structure": {"cell": {"a": 14.122, "b": 3.993, "c": 6.246, "beta": 106.46}, "sites": [["Mg", "4i", 0.2789, 0, 0.3492], ["Nb", "2a", 0, 0, 0], ["Pd", "4i", 0.0937, 0, 0.4501], ["Pd", "4i", 0.179, 0, 0.9163], ["Pd", "4i", 0.3627, 0, 0.8199], ["Pd", "4i", 0.4586, 0, 0.272]], "relaxed_in": "r²SCAN", "starting_structure": "a calculated one from the Alexandria database"}, "values": {"unscreened_plasma_energy_of_free_electrons_eV": 3.1, "least_unscreened_plasma_energy_over_polarisations_eV": 2.69, "polarisation_of_plasmon_and_onset": "in the direction in which the crystal conducts best", "lowest_plasmon_eV": 8.71, "interband_onset_eV": null, "reflectance_percent": {"450 nm": 64, "550 nm": 65, "633 nm": 62, "650 nm": 62}, "permittivity_at_633_nm": {"ε1": -0.21, "ε2": 34}, "interband_ε2": {"0.5 eV": 77, "0.75 eV": 46, "1 eV": 42, "1.25 eV": 36, "1.5 eV": 32, "2 eV": 34, "3 eV": 15, "5 eV": 5.5}, "plasmonic_quality_−ε1/ε2_at_633_nm": 0.01, "colour_CIELAB": {"L*": 84, "a*": -2, "b*": 0, "C*": 2}, "sunlight_absorbed_by_an_opaque_piece_percent": 37, "daylight_through_a_10_nm_film_percent": 13, "width_of_hyperbolic_range_eV": 0.0, "absorption_of_a_small_sphere_in_water_um2_per_um3": {"400 to 700 nm": 11, "700 to 1350 nm": 3.8}, "mean_interband_ε2_from_800_to_2500_nm": 43}, "ground_state": {"method": "r²SCAN", "program": "dft", "energy_above_hull_meV_per_atom": 73, "magnetic_order": "none"}, "notes_on_the_results": {"notes": ["The free electrons' plasma energy is 3.10 eV (3.5 at 5° from c, 3.0 nearly perpendicular to the bc plane and 2.7 along b). The plasmon is given for light polarised in the direction in which the crystal conducts best. That polarisation's ε₁ first rises through zero at 1.38 eV, but with an ε₂ of 30 that is too damped to count as a plasmon. The lowest zero that is sharp, or has little loss, is the plasmon at 8.71 eV.", "For light polarised in the direction in which the crystal conducts best, the ε₂ of the transitions between bands is already over 1 at 0.3 eV, the lowest energy that is looked at, so no onset is given. A clear window, in which it stays under 1 just above the plasmon, is looked for only where the plasmon lies under 5 eV.", "At 633 nm, by axis, ε is −5.4 + 31i along b, 0.88 + 34i nearly perpendicular to the ab plane and 3.9 + 38i at 8° from a.", "The absorption of a small sphere of it in water has no strong, clear peak between 0.5 and 5 eV, but rises to 96 μm² per μm³ by 5 eV. The sphere's plasmon needs ε₁ near −3.5 and a small ε₂.", "From 0.61 eV to 1.44 eV, ε₁ is negative for one polarisation and positive for another, and that is the widest of several such stretches. But to count as hyperbolic it has to be larger in size than ε₂ in both, and no such range is 0.05 eV wide. Within that stretch it comes nearest at 0.82 eV, where ε is −14 + 50i at 16° from c and 11 + 37i at 33° from a."]}, "run_times": {"this_property": ["r²SCAN single point with independent-particle optics (11 atoms, 392 k-points, 196-point k-mesh for the optics, 186 bands, k·p interpolation between the k-points): 36 s on 16 vCPUs (AMD EPYC)."]}}